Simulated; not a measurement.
{"formula": "KTaO3", "space_group": "Pm-3m", "property": "each d shell's own U and V, and the gap and moments with them", "method": {"name": "linear response for U and V in r²SCAN, starting from the crystal as relaxed in r²SCAN", "program": "dft", "settings": {"element": "Ta"}, "run_in": "r²SCAN+U+V", "as_run": ["The DFT code calculated U and V by linear response in r²SCAN, without spin and with no atom moved, and repeated that until they were self-consistent."], "by_quantity": ["band gap: r²SCAN with its own U and V"], "in_general": "U, the repulsion within a d shell, and V, that with the ligands' p shells, come from their occupations' response to shifted levels, self-consistently in r²SCAN, on the ground state's structure and magnetic order. A U belongs to its functional and orbitals, here the 2+ ions'. Gaps missed measured ones by 0.4 eV on average in chlorides, bromides and chalcogenides, and 1 in oxides. MnF₂'s is over 3 eV too narrow. The DFT code calculates the states, their responses and each U and V. Our own scripts take means, gaps and orbitals' shares from its outputs, and the middle of any V that it gives only as a range.", "caveats": ["U and V are calculated, but the orbitals on which they act were chosen here partly for giving gaps nearer to some measured ones, perhaps including this crystal's."]}, "notes": ["The DFT code calculated U and V by linear response in r²SCAN, without spin and with no atom moved, and repeated that until they were self-consistent."], "values": {"mean_U_by_linear_response_in_r²SCAN_in_eV": 3.98, "mean_V_to_the_ligands_by_linear_response_in_r²SCAN_in_eV": 1.33, "band_gap_by_r²SCAN+U+V_in_eV": 3.43, "band_gap_by_r²SCAN+U_with_its_own_U_and_no_V_in_eV": 3.2, "largest_moment_of_an_atom_by_r²SCAN+U+V_in_μB": 0}, "structure": {"cell": {"a": 3.99}, "sites": [["K", "1a", 0, 0, 0], ["Ta", "1b", 0.5, 0.5, 0.5], ["O", "3c", 0, 0.5, 0.5]], "relaxed_in": "r²SCAN", "starting_structure": "a measured one from the Crystallography Open Database"}, "notes_on_the_results": {"notes": ["U: Ta 3.98 eV. V: Ta–O 1.33 eV at 2.00 Å.", "Raising the d levels of one Ta atom drives electrons out of its shell at 0.316 per eV with the potential held, and at 0.159 once the other electrons have responded. U is roughly the difference of those two rates' reciprocals.", "Occupations of the natural d orbitals, out of 1: Ta, 2.56 electrons, 0.31 × 2, 0.22 × 3 of each spin.", "Band gap: U and V give 3.43 eV, the same U alone gives 3.20 eV, and plain r²SCAN gives 2.56 eV.", "Within 0.3 eV of the k-mesh's band edges, the valence band is 98% O p, and the conduction band 99% Ta d. Here d is counted on the 2+ ions' orbitals."]}, "run_times": {"this_calculation": ["r²SCAN+U+V self-consistent Hubbard parameters by DFPT with ground states and bands (5 atoms, 3×3×3 k-mesh, 3×3×3 q-mesh): 40 s on 4 vCPUs (Intel Xeon)."]}}